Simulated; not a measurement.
{"formula": "Na2Ru2O7", "space_group": "C2/m", "property": "effective masses", "method": {"name": "r²SCAN without spin–orbit coupling or phonons, as the bare bands' conductivity masses, averaged over each edge's carriers at 300 K", "program": "The DFT code and BoltzTraP2 26.3.1"}, "notes": ["A carrier's mass is the harmonic mean over directions.", "The distance to the next band is the least at one k-point, among the states within 0.1 eV of the edge.", "The moments are held in their order, which a real crystal may have lost at 300 K. Another order, even of nearly the same energy, can halve or double a heavy mass.", "Values are capped at 50 mₑ. A heavier mass is only rough, and the interpolation's noise can make it far too light.", "The remaining notes are on the crystal's structure and ground state.", "r²SCAN can choose the wrong magnetic order, or give one to a crystal that really has none."], "caution": "Some of these results are doubtful; see the notes after them.", "structure": {"cell": {"a": 6.292, "b": 9.823, "c": 5.502, "beta": 101.4}, "sites": [["Na", "4g", 0, 0.3185, 0], ["Ru", "4i", 0.2557, 0, 0.3817], ["O", "2c", 0, 0, 0.5], ["O", "4i", 0.4312, 0, 0.6924], ["O", "8j", 0.2134, 0.1496, 0.2109]], "relaxed_in": "r²SCAN", "starting_structure": "a calculated one from the Alexandria database"}, "values": {"electron_mass_mₑ": 7.9, "electron_masses_by_direction_mₑ": {"at 5° from a": 3.7, "at 5° from the normal to the ab plane": 9.8, "along b": "over 50"}, "electron_density_of_states_mass_mₑ": 12, "effective_density_of_conduction_states_at_300_K_per_cm3": 1.1e+21, "distance_to_the_next_conduction_band_of_its_spin_eV": 0.0, "hole_mass_mₑ": 6.7, "hole_masses_by_direction_mₑ": {"at 5° from a": 3.3, "along b": 12, "at 5° from the normal to the ab plane": 16}, "hole_density_of_states_mass_mₑ": 7.1, "effective_density_of_valence_states_at_300_K_per_cm3": 4.8e+20, "distance_to_the_next_valence_band_of_its_spin_eV": 0.0}, "ground_state": {"method": "r²SCAN", "program": "dft", "energy_above_hull_meV_per_atom": 21, "magnetic_order": "antiferromagnetic"}, "notes_on_the_results": {"notes": ["Electrons: 3.74 mₑ at 5° from a, 9.83 at 5° from the normal to the ab plane and 95 along b, with a harmonic mean of 7.90. Their density-of-states mass, with all bands and valleys, is 12.2 mₑ. At the edge's own wavevector, the next band of its spin lies 0.03 eV higher. Among the states within 0.1 eV of the edge, that vertical distance falls to zero.", "The gap of these bands, 0.90 eV, is well under HSE06's, 2.28, so their edges may be other states than the real ones, or have other shapes.", "The magnetic cell is twice as large as the crystal's primitive cell. That folds the bands, so the next band can be the same one, brought from another wavevector.", "The remaining notes are on the crystal's structure and ground state.", "Without a U, the gap in r²SCAN of a compound with moments on an open d shell can be several times too narrow.", "The ground state leaves out spin–orbit coupling, which is strong on Ru, and can change or remove the moments, and with them the order and any gap."], "on_the_method": {"known_error": "We have no test on magnets or on bands as narrow as its electrons' and holes', whose masses depend strongly on the functional, and whose real carriers often hop as small polarons."}}, "run_times": {"this_property": ["r²SCAN single point with band energies, 5 runs (22 atoms, 120 k-points, spin-polarised): from 10 s (bands at 1 k-point) to 62 s (bands at 320 k-points) on 16 vCPUs (Intel Xeon), summing to 3.6 min.", "BoltzTraP2, band interpolation and Boltzmann transport (22 atoms, 16 bands, 315 irreducible k-points): 6 s on 4 vCPUs (Intel Xeon).", "Together these used 59 vCPU-minutes."]}}